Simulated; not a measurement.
{"formula": "Cu2ZnSnS4", "space_group": "I-4", "property": "relaxed structure and ground state", "method": {"name": "vdW-DF-cx", "program": "VASP 6.6.1", "in_general": "The crystal is relaxed with density functional theory in VASP, a plane-wave PAW code, using vdW-DF-cx, a nonlocal van der Waals functional, with spin. DFT starts from a learned potential's guess (PET-MAD or PET-OMat) where that lies near the starting structure, and from the starting structure too where the guess goes far. A few collinear magnetic orders are tried wherever a moment survives, and the relaxation keeps the starting symmetry unless such an order lowers it. All this is at 0 K, for perfectly ordered crystals, without zero-point energy, spin–orbit coupling or a Hubbard U. VASP gives the energies, forces and stresses, and our own optimiser moves the atoms and the cell, with the stress corrected for the finite cutoff."}, "structure": {"cell": {"a": 5.399, "c": 10.799}, "sites": [["Cu", "2a", 0, 0, 0], ["Cu", "2c", 0, 0.5, 0.25], ["Zn", "2b", 0, 0, 0.5], ["Sn", "2d", 0, 0.5, 0.75], ["S", "8g", 0.2406, 0.2672, 0.3798]], "relaxed_in": "vdW-DF-cx", "starting_structure": "a measured one from the Crystallography Open Database", "before_relaxation": {"space_group": "I-4", "cell": {"a": 5.434, "c": 10.85}, "sites": [["Cu", "2a", 0, 0, 0], ["Cu", "2c", 0, 0.5, 0.25], ["Zn", "2b", 0, 0, 0.5], ["Sn", "2d", 0, 0.5, 0.75], ["S", "8g", 0.2434, 0.2562, 0.3782]]}}, "values": {"volume_Å3_per_atom": 19.68, "density_g_per_cm3": 4.64, "formation_energy_eV_per_atom": -0.478, "band_gap_eV": 0.13, "least_direct_gap_eV": 0.13, "magnetic_order": "none"}, "measured": ["Measured at 293 K: a = 5.434 Å and c = 10.850 Å (Choubrac et al., Inorganic Chemistry, 2012; COD 4328658). The relaxed volume is 1.8% smaller. In the measured cell, the relaxed fractional coordinates put every atom within 0.07 Å of its measured place."], "notes_on_the_results": {"notes": ["Relaxed Cu₂ZnSnS₄: space group I-4, 8 atoms in the primitive cell, 19.68 Å³ per atom, 4.64 g/cm³", "Neighbours: Cu1 has 4 S at 2.29 Å [CuS₄ tetrahedron]. Cu2 has 4 S at 2.29 Å [CuS₄ tetrahedron, angles 104 to 112°]. Zn has 4 S at 2.34 Å [ZnS₄ tetrahedron]. Sn has 4 S at 2.45 Å [SnS₄ tetrahedron]. S has 2 Cu at 2.29 Å, 1 Zn at 2.34 Å and 1 Sn at 2.45 Å. The shortest Cu–Zn distance is 3.82 Å, Cu–Sn 3.82 Å, Cu–Cu 3.82 Å and Zn–Sn 3.82 Å.", "Formation energy: −0.478 eV per atom, from fcc Cu (space group Fm-3m), hcp Zn (space group P6_3/mmc), white Sn (space group I4_1/amd; vdW-DF-cx puts this form 56 meV per atom lower than grey Sn) and orthorhombic S₈ (space group Fddd).", "Magnetism: no moments survive from a start with parallel spins.", "Band gap (vdW-DF-cx): 0.13 eV, direct, at Γ."]}, "run_times": {"this_calculation": ["VASP, vdW-DF-cx single point, 2 runs (8 atoms): 33 s (32 k-points, spin-polarised, light settings) and 48 s (128 k-points) on 16 vCPUs (AMD EPYC).", "The learned potential PET-OMat, finite-difference Hessian to precondition DFT's relaxation (8 atoms): 9 s on 4 vCPUs (Intel Xeon).", "VASP, vdW-DF-cx relaxation (8 atoms, 75 k-points, 3 steps): 91 s on 16 vCPUs (AMD EPYC).", "VASP, vdW-DF-cx single point with band energies (8 atoms, 128 k-points, bands at 132 k-points): 2.4 min on 16 vCPUs (AMD EPYC).", "Together these used 85 vCPU-minutes."]}}